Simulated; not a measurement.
{"formula": "MgTi2Pd3", "space_group": "P4/mmm", "property": "a calculation that gave no result", "of": {"calculation": "magnetocrystalline anisotropy", "settings": {"functional": "r2SCAN", "self-consistent": false}}, "method": {"name": "magnetocrystalline anisotropy, for the crystal as relaxed in r²SCAN", "program": "dft"}, "notes": ["The remaining notes are on the crystal's structure and ground state.", "r²SCAN can give a metal moments that are too large, or that the real one lacks, and can choose the wrong order."], "caution": "The crystal's structure or ground state is in some doubt; see the notes after the results.", "structure": {"cell": {"a": 2.896, "c": 11.119}, "sites": [["Mg", "1a", 0, 0, 0], ["Ti", "2g", 0, 0, 0.3311], ["Pd", "1d", 0.5, 0.5, 0.5], ["Pd", "2h", 0.5, 0.5, 0.1672]], "relaxed_in": "r²SCAN", "starting_structure": "a calculated one from the Alexandria database"}, "ground_state": {"method": "r²SCAN", "program": "dft", "energy_above_hull_meV_per_atom": 12, "magnetic_order": "antiferromagnetic", "kind_of_order_is_decided_in_this_method": false}, "notes_on_the_results": {"notes": ["The anisotropy is not settled, since the spins' response to spin–orbit coupling could not be solved.", "The remaining notes are on the crystal's structure and ground state.", "The magnetic order is undecided, since the lowest states are too close to rank with confidence."]}, "run_times": {"this_calculation": ["r²SCAN single point with force-theorem magnetic anisotropy, stopped by an error (12 atoms, 196 k-points, spin-polarised): 32 s on 16 vCPUs (AMD EPYC)."]}}